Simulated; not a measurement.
{"formula": "SrIr2GaGe", "space_group": "P4/nmm", "property": "optical response and colour of a metal", "method": {"name": "r²SCAN", "program": "dft", "known_error": "In our tests on 21 metals, its reflectance near 633 nm missed the measured one by 4 percentage points in the median, but by 19 to 28 in copper, TiN and AuAl₂, and in an earlier test by 38 in VN."}, "notes": ["The spectrum is that of independent particles, without local fields or spin–orbit coupling. The free electrons' damping isn't calculated, but taken as 0.1 eV. The transitions between bands are smeared by 0.1 eV, and their lifetimes, which would smooth peaks and dips, are left out.", "A reflectance is a flat surface's at normal incidence, and the colour is that of its mirror reflection in daylight. They and ε are means over polarisations. The film is free-standing and has that mean ε, and the sunlight is AM1.5G. The sphere is far smaller than the wavelength, and a value for a range is a mean over photon energy.", "The lowest plasmon is taken as the first energy at which ε₁ rises through zero with an ε₂ under 2, or under 5 if that zero is sharp. The strongest peak of energy loss can lie far higher. Over 8 eV ε₁ often grazes zero, so the plasmon can be many eV wide, and another zero could have counted. Its energy hasn't been tested against measurement."], "values": {"unscreened_plasma_energy_of_free_electrons_eV": 4.04, "least_unscreened_plasma_energy_over_polarisations_eV": 3.59, "polarisation_of_plasmon_and_onset": "across c", "lowest_plasmon_eV": 14.22, "interband_onset_eV": null, "reflectance_percent": {"450 nm": 52, "550 nm": 52, "633 nm": 55, "650 nm": 55}, "permittivity_at_633_nm": {"ε1": -0.63, "ε2": 21}, "interband_ε2": {"0.5 eV": 38, "0.75 eV": 52, "1 eV": 32, "1.25 eV": 23, "1.5 eV": 21, "2 eV": 20, "3 eV": 12, "5 eV": 5.3}, "plasmonic_quality_−ε1/ε2_at_633_nm": 0.03, "colour_CIELAB": {"L*": 78, "a*": 3, "b*": 2, "C*": 3}, "sunlight_absorbed_by_an_opaque_piece_percent": 43, "daylight_through_a_10_nm_film_percent": 26, "width_of_hyperbolic_range_eV": 0.0, "absorption_of_a_small_sphere_in_water_um2_per_um3": {"400 to 700 nm": 17, "700 to 1350 nm": 5.5}, "mean_interband_ε2_from_800_to_2500_nm": 34}, "structure": {"origin_choice": 2, "cell": {"a": 4.24, "c": 10.428}, "sites": [["Sr", "2c", 0.25, 0.25, 0.2495], ["Ir", "2a", 0.75, 0.25, 0], ["Ir", "2c", 0.25, 0.25, 0.6337], ["Ga", "2b", 0.75, 0.25, 0.5], ["Ge", "2c", 0.25, 0.25, 0.8751]], "relaxed_in": "r²SCAN", "starting_structure": "a calculated one from the Open Quantum Materials Database"}, "ground_state": {"method": "r²SCAN", "program": "dft", "energy_above_hull_meV_per_atom": 8, "magnetic_order": "none"}, "notes_on_the_results": {"notes": ["The free electrons' plasma energy is 4.04 eV (4.2 across c and 3.6 along c). The plasmon is given for light polarised across c, where the crystal conducts best. That polarisation's ε₁ first rises through zero at 1.00 eV, but with an ε₂ of 23 that is too damped to count as a plasmon. The lowest zero that is sharp, or has little loss, is the plasmon at 14.22 eV.", "Up to 8 eV, the mean ε₂ of the transitions between bands has a local peak of 55 at 0.7 eV. For light polarised across c, the ε₂ of the transitions between bands is already over 1 at 0.3 eV, the lowest energy that is looked at, so no onset is given. A clear window, in which it stays under 1 just above the plasmon, is looked for only where the plasmon lies under 5 eV.", "At 633 nm, by axis, ε is 1.2 + 24i across c and −4.2 + 15i along c.", "The absorption of a small sphere of it in water has no strong, clear peak between 0.5 and 5 eV, but rises to 68 μm² per μm³ by 5 eV. The sphere's plasmon needs ε₁ near −3.5 and a small ε₂.", "From 4.10 eV to 5.26 eV, ε₁ is negative for one polarisation and positive for another, and that is the widest of several such stretches. But to count as hyperbolic it has to be larger in size than ε₂ in both, and no such range is 0.05 eV wide. Within that stretch it comes nearest at 4.58 eV, where ε is −1.7 + 5.6i across c and 1.5 + 4.9i along c."]}, "run_times": {"this_property": ["r²SCAN single point with independent-particle optics (10 atoms, 300 k-points, 75-point k-mesh for the optics, 161 bands, k·p interpolation between the k-points): 48 s on 4 vCPUs (AMD EPYC)."]}}